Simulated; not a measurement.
{"formula": "Cu3AuF8", "space_group": "P-1", "property": "relaxed structure and formation energy", "method": {"name": "r²SCAN", "program": "dft", "known_error": "On oxides and halides in our tests, it missed measured formation enthalpies by 0.07 eV per atom and volumes by 1% on average. Its competing phases and elements may have used any of our builds. Put on one zero, their energies agreed within 0.13 meV per atom in nine of ten, but about one magnetic run in fifty ended in another state."}, "notes": ["A learned potential took the relaxation's first steps, and DFT finished it. No distortion of lower symmetry was looked for, except any that an order of spins or orbitals brings, so the crystal may be unstable against one.", "The values with spin–orbit coupling rest on a further run, with no atom moved and the spins started along c. All the others leave it out.", "The hull is built from a list of measured and predicted phases of these elements, in the same method. Most of those were relaxed by a learned potential and then loosely by DFT, which in a few left the potential's cell as it was.", "In our tests the cohesive energies of 22 transition metals missed by 0.4 eV per atom on average, and a compound carries its elements' errors in proportion.", "A label such as Cu1 counts that element's sites, in the structure's order.", "The formation energy is relative to fcc Cu, fcc Au and F₂ molecules.", "Our list of phases has no other structure of this formula, so none was compared.", "Its gap is called direct or indirect in the zone of the magnetic cell, which is twice as large as the crystal's primitive cell and folds its bands.", "With spin–orbit coupling a gap in r²SCAN is usually too narrow, so it needn't be nearer the real one than the gap without.", "r²SCAN can choose the wrong magnetic order, or give one to a crystal that really has none."], "caution": "Some of these results are doubtful; see the notes after them.", "structure": {"cell": {"a": 5.421, "b": 5.345, "c": 6.018, "alpha": 105.42, "beta": 88.33, "gamma": 106.92}, "sites": [["Cu", "1a", 0, 0, 0], ["Cu", "2i", 0.2624, 0.5321, 0.844], ["Au", "1f", -0.5, 0, 0.5], ["F", "2i", 0.164, 0.7741, 0.1053], ["F", "2i", 0.2164, 0.7715, 0.6786], ["F", "2i", 0.3009, 0.2849, 0.5689], ["F", "2i", 0.3062, 0.2942, 0.0273]], "relaxed_in": "r²SCAN", "before_relaxation": {"source": "a calculated one from the Alexandria database", "space_group": "P-1", "cell": {"a": 5.354, "b": 5.472, "c": 6.33, "alpha": 95.46, "beta": 91.94, "gamma": 107.14}, "sites": [["Cu", "1a", 0, 0, 0], ["Cu", "2i", 0.2653, 0.5587, 0.8563], ["Au", "1b", 0, 0, 0.5], ["F", "2i", 0.1829, 0.7677, 0.0933], ["F", "2i", 0.1941, 0.7965, 0.6778], ["F", "2i", 0.2879, 0.3322, 0.6102], ["F", "2i", 0.3054, 0.2967, 0.0453]]}}, "values": {"formation_energy_eV_per_atom": -1.578, "energy_above_hull_meV_per_atom": 63, "cohesive_energy_eV_per_atom": 3.42, "band_gap_eV": 1.07, "gap_is_direct": true, "least_direct_gap_eV": 1.07, "density_g_per_cm3": 5.58, "volume_Å3_per_atom": 13.38, "magnetic_order": "antiferromagnetic", "kind_of_order_is_decided_in_this_method": true, "net_moment_μB_per_formula_unit": 0.0, "formation_energy_with_spin_orbit_eV_per_atom": -1.579, "band_gap_with_spin_orbit_eV": 0.94, "dimensions_of_bonding": 3, "is_polar": false, "nearest_neighbours_Å": {"Cu–F": 1.87, "Au–F": 2.06}, "neighbours": {"Cu1 and Cu2": "6 F (4 at 1.87 to 1.96 and 2 at 2.32 to 2.48 Å)", "Au": "6 F (2 at 2.06, 2 at 2.13 and 2 at 2.80 Å) [AuF₄ square]", "F1": "3 Cu (1 at 1.92, 1 at 1.93 and 1 at 2.48 Å, the nearest two 110° apart) and 1 Au at 2.80 Å", "F2": "2 Cu at 1.89 and 2.46 Å and 1 Au at 2.13 Å", "F3": "1 Cu at 1.87 Å and 1 Au at 2.06 Å (Cu–F–Au 132°)", "F4": "3 Cu (1 at 1.90, 1 at 1.96 and 1 at 2.32 Å, the nearest two 110° apart)"}, "shortest_distances_of_other_pairs_Å": {"Cu–Cu": 3.15, "Cu–Au": 3.59}, "lowest_mixture_of_other_formulas": [{"formula": "CuF2", "space_group": "P2_1/c", "share_of_atoms": 0.583, "formation_energy_eV_per_atom": -1.833, "structure_is_from": "the Materials Project"}, {"formula": "CuAuF5", "space_group": "P-1", "share_of_atoms": 0.389, "formation_energy_eV_per_atom": -1.47, "structure_is_from": "the Materials Project"}, {"formula": "Au", "share_of_atoms": 0.028}], "energy_above_that_mixture_meV_per_atom": 63}, "notes_on_the_results": {"notes": ["The crystal's relaxation moved far from the starting structure.", "Through its 6 F, Cu1 shares edges with 4 Cu, and corners with 2 Cu (Cu–F–Cu 145°) and 4 Au. Through its 6 F, Cu2 shares edges with 4 Cu, and corners with 1 Cu (Cu–F–Cu 145°) and 4 Au. Through its 6 F, Au shares corners with 12 Cu.", "The strongest bonds, judged by their lengths, form a three-dimensional network, which would be layers without the Cu–F bonds of 2.32 Å or more.", "Its band edges weren't searched for again with spin–orbit coupling, so its gap with that may be too wide.", "Without a U, the gap in r²SCAN of a compound with moments on an open d shell can be several times too narrow."]}, "run_times": {"relaxation_and_ground_state": ["The learned potential PET-MAD, first guess at the structure, which DFT may not use (12 atoms): 12 s on 4 vCPUs (AMD EPYC).", "r²SCAN single point (12 atoms, 64 k-points, spin-polarised): 49 s on 4 vCPUs (AMD EPYC).", "r²SCAN single point, 6 runs (spin-polarised, light settings): from 16 s (12 atoms, 120 k-points) to 26 s (12 atoms, 168 k-points) on 16 vCPUs (AMD EPYC), summing to 2.2 min.", "r²SCAN relaxation, 2 runs (12 atoms, 120 k-points, spin-polarised): 12 s (2 steps) and 52 s (18 steps) on 16 vCPUs (AMD EPYC).", "r²SCAN single point, 26 runs (spin-polarised): from 7 s (12 atoms, 120 k-points, light settings) to 23 s (24 atoms, 140 k-points) on 16 vCPUs (AMD EPYC), summing to 5.4 min.", "r²SCAN single point (12 atoms, 120 k-points, light settings): 12 s on 4 vCPUs (AMD EPYC).", "r²SCAN single point with band energies, 3 runs (24 atoms, spin-polarised): from 12 s (24 k-points, bands at 12 k-points) to 53 s (140 k-points, bands at 130 k-points) on 16 vCPUs (AMD EPYC), summing to 98 s.", "r²SCAN+SOC single point with band energies (24 atoms, 24 k-points, bands at 12 k-points): 35 s on 16 vCPUs (AMD EPYC).", "Together these used 3.0 vCPU-hours."]}}